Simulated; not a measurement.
{"formula": "Si", "space_group": "P6_3/mmc", "property": "point defect", "of": {"defect": "interstitial Cu"}, "method": {"name": "HSE06 supercell at one k-point, with the atoms held where r²SCAN left them after a search in PBEsol, and corrected for its size", "program": "VASP 6.6.1, with our DFT code for the band gap and the permittivities, and pydefect 0.10.1 for the correction", "known_error": "This sort of defect wasn't checked systematically, but donors' levels deeper than 0.1 eV were 0.3 eV from measured ones on average, and anion vacancies' 0.5 eV."}, "notes": ["Charges from +3 to −1 were calculated, in a supercell of 48 atoms whose images lie 9.9 Å apart. There, at one mean-value k-point, away from Γ, VASP relaxed twelve defect structures with PBEsol, and then, with r²SCAN, the best at each charge that the defect held. A relaxation stops, often at its first step in the second functional, once it is predicted to gain under 4 meV more in the first or 8 meV in the second, and that gain is counted. One that runs out of steps may have up to 50 meV left. The size correction (after Kumagai and Oba) uses a static permittivity of 11.4 to 12.3 by axis.", "Where Cu has a partly filled d or f shell, its levels are less sure, since its structures and spins are r²SCAN's, and a hybrid too can misplace such a shell.", "Each charge's spin was chosen in PBEsol, at a k-point that splits degenerate levels, so a higher one may be the true one. Only the nearest neighbours are listed, so longer bonds may be left out."], "caution": "The crystal's structure or ground state is in some doubt; see the notes after the results.", "values": {"host_band_gap_eV": 0.97, "stable_charges": [1, 0], "transition_levels": [{"charges": "+1/0", "above_valence_band_eV": 0.76, "below_conduction_band_eV": 0.21}]}, "measured": ["Measured on Si (Fd-3m): defect level below the conduction band 0.15 eV (for Cu, donor, interstitial Cu)."], "structure": {"cell": {"a": 3.833, "c": 6.341}, "sites": [["Si", "4f", "1/3", "2/3", 0.0631]], "relaxed_in": "r²SCAN", "starting_structure": "a calculated one from the Materials Project"}, "ground_state": {"method": "r²SCAN", "program": "our DFT code", "energy_above_hull_meV_per_atom": 13, "magnetic_order": "none"}, "notes_on_the_results": {"notes": ["VASP then ran HSE06 on three of the defect's structures and on the perfect cell, with the atoms held. Those are the states that were stable in r²SCAN or might become so, and the hybrid hasn't tested any other charge. The valence-band top is the perfect cell's highest level, moved by r²SCAN's step from its k-point to the true top, and the gap of 1.0 eV is HSE06's by our DFT code.", "As the Fermi level rises through the gap, the defect's charge goes from +1 to 0. (+1/0) lies 0.76 eV above the valence-band top and 0.21 eV below the conduction-band bottom. No negative state was found to be stable in the gap (though the crossing (0/−1) lies only 0.09 eV inside the conduction band).", "Counting from the valence-band top, the study from r²SCAN's energies, in the same gap, has (+1/0) at 0.83 eV.", "At a charge of +1, it has 6 Si at 2.34 Å. At a charge of 0, with one unpaired electron and 35% of the atoms' spin on one Cu, it has 12 Si at 2.52 to 2.99 Å.", "The remaining notes are on the crystal's structure and ground state.", "Another structure of this formula, a measured one (COD 4104917) in space group Fd-3m, lies 13 meV per atom below the crystal.", "At its size, the gap in r²SCAN is typically 20 to 40% too narrow, by our tests, and can be under half the real one."]}, "run_times": {"this_property": ["Our DFT code, r²SCAN single point (4 atoms, 144 k-points): 10 s on 4 vCPUs (Intel Xeon).", "Our DFT code, HSE06 single point with band energies (4 atoms, 245 k-points, bands at 2 k-points): 12 s on 16 vCPUs (AMD EPYC).", "Our DFT code, r²SCAN single point with band energies (4 atoms, 320 k-points, bands at 4 k-points): 13 s on 4 vCPUs (Intel Xeon).", "Our DFT code, r²SCAN DFPT Γ-point phonons, permittivity and Born charges with their ground state (4 atoms, 320 k-points, 1,568-point k-mesh for the density and further k-points of its own for the field's response): 2.9 min on 4 vCPUs (Intel Xeon).", "pydefect, finite-size charge corrections, 14 runs: 1 to 3 s each on 4 vCPUs, summing to 25 s.", "Its runs, timed or not, include those on the perfect crystal, and the semilocal search for the defect's structures."]}}